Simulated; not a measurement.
{"formula": "CuHf4N3", "space_group": "R-3m", "property": "relaxed structure and formation energy", "method": {"name": "r²SCAN", "program": "dft", "known_error": "On compounds other than oxides and halides in our tests, it missed measured formation enthalpies by 0.06 eV per atom and volumes by 1.6% on average. Its competing phases and elements may have used any of our builds. Put on one zero, their energies agreed within 0.13 meV per atom in nine of ten, but about one magnetic run in fifty ended in another state."}, "notes": ["A learned potential took the relaxation's first steps, and DFT finished it. No distortion of lower symmetry was looked for, except any that an order of spins or orbitals brings, so the crystal may be unstable against one.", "The values with spin–orbit coupling rest on a further run, with no atom moved. All the others leave it out.", "The hull is built from a list of measured and predicted phases of these elements, in the same method. Most of those were relaxed by a learned potential and then loosely by DFT, which in a few left the potential's cell as it was.", "In our tests the cohesive energies of 22 transition metals missed by 0.4 eV per atom on average, and a compound carries its elements' errors in proportion.", "The states at the Fermi level are averaged over about 0.1 eV.", "A label such as Hf1 counts that element's sites, in the structure's order.", "The formation energy is relative to fcc Cu, hcp Hf and N₂ molecules.", "Our list of phases has no other structure of this formula, so none was compared."], "values": {"formation_energy_eV_per_atom": -1.419, "energy_above_hull_meV_per_atom": 85, "cohesive_energy_eV_per_atom": 6.88, "band_gap_eV": 0.0, "states_at_fermi_level_per_eV_per_atom": 0.25, "unenhanced_sommerfeld_coefficient_mJ_per_K2_per_mol_of_atoms": 0.6, "density_g_per_cm3": 12.91, "volume_Å3_per_atom": 13.17, "magnetic_order": "none", "formation_energy_with_spin_orbit_eV_per_atom": -1.417, "band_gap_with_spin_orbit_eV": 0.0, "states_at_fermi_level_with_spin_orbit_per_eV_per_atom": 0.25, "dimensions_of_bonding": 3, "is_polar": false, "nearest_neighbours_Å": {"Hf–N": 2.23, "Cu–Hf": 2.75}, "neighbours": {"Cu": "6 Hf at 2.75 Å and 6 Cu at 3.20 Å [distorted cuboctahedron]", "Hf1": "6 N (3 at 2.23 and 3 at 2.29 Å) and 12 Hf (3 at 3.15, 6 at 3.20 and 3 at 3.27 Å) [HfN₆ octahedron]", "Hf2": "3 N at 2.27 Å, 3 Cu at 2.75 Å and 9 Hf (3 at 3.15 and 6 at 3.20 Å)", "N1": "6 Hf at 2.29 Å", "N2": "6 Hf (3 at 2.23 and 3 at 2.27 Å)"}, "lowest_mixture_of_other_formulas": [{"formula": "HfN", "space_group": "P6_3/mmc", "share_of_atoms": 0.542, "formation_energy_eV_per_atom": -1.918, "structure_is_from": "OQMD"}, {"formula": "Hf4CuN2", "space_group": "Cmcm", "share_of_atoms": 0.365, "formation_energy_eV_per_atom": -1.232, "structure_is_from": "Alexandria"}, {"formula": "Hf2Cu7", "space_group": "C2/m", "share_of_atoms": 0.094, "formation_energy_eV_per_atom": -0.168, "structure_is_by_analogy": true}], "energy_above_that_mixture_meV_per_atom": 85}, "structure": {"cell": {"a": 3.202, "c": 35.605}, "sites": [["Cu", "3a", 0, 0, 0], ["Hf", "6c", 0, 0, 0.1288], ["Hf", "6c", 0, 0, 0.3905], ["N", "3b", 0, 0, 0.5], ["N", "6c", 0, 0, 0.2394]], "relaxed_in": "r²SCAN", "before_relaxation": {"source": "a calculated one, made by putting other elements into a structure from the Materials Project or the Crystallography Open Database and relaxing it with the learned potential PET-OMat", "space_group": "R-3m", "cell": {"a": 3.211, "c": 35.686}, "sites": [["Cu", "3a", 0, 0, 0], ["Hf", "6c", 0, 0, 0.1289], ["Hf", "6c", 0, 0, 0.3908], ["N", "3b", 0, 0, 0.5], ["N", "6c", 0, 0, 0.2397]]}}, "notes_on_the_results": {"notes": ["Through its 6 N, Hf1 shares edges with 12 Hf, and corners with 6 Hf (Hf–N–Hf 179 to 180°). Through its 3 N, Hf2 shares edges with 3 Hf, and corners with 9 Hf (Hf–N–Hf 90 to 179°). That count leaves out Cu.", "The HfN in the mixture lies 39 meV per atom below a measured form, which is in space group Fm-3m (COD 1539063).", "No lower state came from starting with parallel spins.", "It has no gap, as the valence and conduction bands overlap, by at least 0.67 eV.", "With spin–orbit coupling it has no gap, as the valence and conduction bands overlap by at least 0.58 eV. Without it there is none, as they overlap by at least 0.67 eV. The two overlaps come from different k-points, so a change in them needn't all be the coupling's."]}, "run_times": {"relaxation_and_ground_state": ["r²SCAN single point, 5 runs (8 atoms): from 4 s (361 k-points, light settings) to 37 s (1,024 k-points) on 4 vCPUs, summing to 87 s.", "r²SCAN relaxation (8 atoms, 432 k-points, 4 steps): 16 s on 4 vCPUs (Intel Xeon Platinum 8488C).", "r²SCAN single point with band energies, 4 runs (8 atoms, 432 k-points): from 7 s (bands at 43 k-points) to 37 s (bands at 722 k-points) on 4 vCPUs, summing to 73 s.", "r²SCAN single point with density of states (8 atoms, 196 k-points, 1,568-point k-mesh for the density of states): 9 s on 4 vCPUs (AMD EPYC 9R05).", "r²SCAN+SOC single point with density of states (8 atoms, 196 k-points, 1,568-point k-mesh for the density of states): 17 s on 16 vCPUs (Intel Xeon).", "r²SCAN+SOC single point with band energies (8 atoms, 196 k-points, bands at 9 k-points): 25 s on 4 vCPUs (Intel Xeon Platinum 8488C).", "Together these used 19 vCPU-minutes."]}}